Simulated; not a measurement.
{"formula": "Ba3Pb2(BO3)3Br", "space_group": "C222_1", "property": "effective masses", "method": {"name": "r²SCAN without spin–orbit coupling or phonons, as the bare bands' conductivity masses, averaged over each edge's carriers at 300 K", "program": "The DFT code and BoltzTraP2 26.3.1"}, "notes": ["A carrier's mass is the harmonic mean over directions.", "The distance to the next band is the least at one k-point, among the states within 0.1 eV of the edge.", "Spin–orbit coupling on its heavy atoms can change the masses markedly.", "Coordinates of k are in the reciprocal axes of the conventional cell.", "The remaining notes are on the crystal's structure and ground state.", "The gap in r²SCAN is typically 20 to 30% too narrow, by our tests.", "With spin–orbit coupling a gap in r²SCAN is usually too narrow, so it needn't be nearer the real one than the gap without."], "caution": "Some of these results are doubtful; see the notes after them.", "structure": {"cell": {"a": 10.576, "b": 14.161, "c": 8.139}, "sites": [["Ba", "4a", 0.2399, 0, 0], ["Ba", "4b", 0, 0.3481, 0.25], ["Ba", "4b", 0, 0.6485, 0.25], ["Pb", "8c", 0.1521, 0.1185, 0.4157], ["B", "4a", 0.619, 0, 0], ["B", "8c", 0.2121, 0.2179, 0.0422], ["O", "4a", 0.489, 0, 0], ["O", "8c", 0.139, 0.1622, 0.1439], ["O", "8c", 0.1636, 0.3033, 0.9892], ["O", "8c", 0.169, 0.3103, 0.4937], ["O", "8c", 0.1823, 0.4937, 0.8503], ["Br", "4b", 0, 0.9126, 0.25]], "relaxed_in": "r²SCAN", "starting_structure": "a calculated one from the Materials Project"}, "values": {"electron_mass_mₑ": 3.2, "electron_masses_by_direction_mₑ": {"along b": 1.6, "along c": 3.7, "along a": 25}, "electron_density_of_states_mass_mₑ": 5.1, "effective_density_of_conduction_states_at_300_K_per_cm3": 2.9e+20, "conduction_bottom_at": "near k = (0.57, 0, 0)", "distance_to_the_next_conduction_band_eV": 0.02, "hole_mass_mₑ": 1.3, "hole_masses_by_direction_mₑ": {"along c": 1.1, "along a": 1.1, "along b": 2.2}, "hole_density_of_states_mass_mₑ": 1.3, "effective_density_of_valence_states_at_300_K_per_cm3": 3.7e+19, "valence_top_at": "Γ", "distance_to_the_next_valence_band_eV": 0.26}, "ground_state": {"method": "r²SCAN", "program": "dft", "energy_above_hull_meV_per_atom": 0, "magnetic_order": "none"}, "notes_on_the_results": {"on_the_method": {"known_error": "We have no test on bands as narrow as its electrons', whose masses depend strongly on the functional, and whose real carriers often hop as small polarons."}}, "run_times": {"this_property": ["r²SCAN single point with band energies, 6 runs (36 atoms, 3×3×3 k-mesh): from 28 s (bands at 24 k-points) to 2.7 min (bands at 320 k-points) on 16 vCPUs (AMD EPYC), summing to 12 min.", "r²SCAN single point with band energies (36 atoms, 3×3×3 k-mesh, bands at 1 k-point): 67 s on 4 vCPUs (AMD EPYC).", "BoltzTraP2, band interpolation and Boltzmann transport (36 atoms, 5 bands, 512 irreducible k-points): 15 s on 4 vCPUs (AMD EPYC).", "Together these used 3.3 vCPU-hours."]}}